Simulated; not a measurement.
{"formula": "USn3", "space_group": "Pm-3m", "property": "optical response and colour of a metal", "method": {"name": "r²SCAN", "program": "dft", "known_error": "In our tests on 21 metals, its reflectance near 633 nm missed the measured one by 4 percentage points in the median, but by 19 to 28 in copper, TiN and AuAl₂, and in an earlier test by 38 in VN."}, "notes": ["The spectrum is that of independent particles, without local fields or spin–orbit coupling. The free electrons' damping isn't calculated, but taken as 0.1 eV. The transitions between bands are smeared by 0.1 eV, and their lifetimes, which would smooth peaks and dips, are left out.", "A reflectance is a flat surface's at normal incidence, and the colour is that of its mirror reflection in daylight. They and ε are means over polarisations. The film is free-standing and has that mean ε, and the sunlight is AM1.5G. The sphere is far smaller than the wavelength, and a value for a range is a mean over photon energy.", "These are the figures of the magnetic order that is given, and can change much with that order. The plasma energy and colour can be far off if the moments are false. Correlation, which makes the electrons of a narrow f band heavier, is left out, so the real plasma energies are probably lower. Its magnetic order, with its orbitals, has less symmetry than the structure, and so adds to any difference between polarisations. Domains, or warmth, would average that part out. r²SCAN misplaces the f levels of uranium, so the transitions from or to them are unreliable.", "The lowest plasmon is taken as the first energy at which ε₁ rises through zero with an ε₂ under 2, or under 5 if that zero is sharp. The strongest peak of energy loss can lie far higher. Over 8 eV ε₁ often grazes zero, so the plasmon can be many eV wide, and another zero could have counted. Its energy hasn't been tested against measurement.", "The remaining notes are on the crystal's structure and ground state.", "A partly filled 5f shell has several states in r²SCAN, and a calculation can end in one that is up to 0.1 eV per atom above the lowest, with another gap and another ranking of the magnetic orders. In our tests, r²SCAN's volumes for metals with moments on uranium ran from 4% too small to 7% too large.", "DFT can miss strong correlation in the 5f bands of uranium, so the real states at the Fermi level may be quite different.", "r²SCAN can give a metal moments that are too large, or that the real one lacks, and can choose the wrong order."], "caution": "The crystal's structure or ground state is in some doubt; see the notes after the results.", "structure": {"cell": {"a": 4.672}, "sites": [["U", "1a", 0, 0, 0], ["Sn", "3c", 0, 0.5, 0.5]], "relaxed_in": "r²SCAN", "starting_structure": "a measured one from the Crystallography Open Database"}, "values": {"unscreened_plasma_energy_of_free_electrons_eV": 5.75, "lowest_plasmon_eV": 14.07, "interband_onset_eV": null, "reflectance_percent": {"450 nm": 62, "550 nm": 67, "633 nm": 67, "650 nm": 67}, "permittivity_at_633_nm": {"ε1": -11, "ε2": 26}, "interband_ε2": {"0.5 eV": 101, "0.75 eV": 52, "1 eV": 42, "1.25 eV": 39, "1.5 eV": 33, "2 eV": 25, "3 eV": 15, "5 eV": 8.9}, "plasmonic_quality_−ε1/ε2_at_633_nm": 0.43, "colour_CIELAB": {"L*": 85, "a*": 0, "b*": 3, "C*": 3}, "sunlight_absorbed_by_an_opaque_piece_percent": 30, "daylight_through_a_10_nm_film_percent": 17, "width_of_hyperbolic_range_eV": null, "absorption_of_a_small_sphere_in_water_um2_per_um3": {"400 to 700 nm": 12, "700 to 1350 nm": 3.5}, "mean_interband_ε2_from_800_to_2500_nm": 48}, "ground_state": {"method": "r²SCAN", "program": "dft", "energy_above_hull_meV_per_atom": 0, "magnetic_order": "antiferromagnetic"}, "notes_on_the_results": {"notes": ["The DFT code found the electrons' ground state again for the spectrum, with its own PAW datasets, at the structure that an earlier build had relaxed. The spectrum's ε₁ includes, at each photon energy, the part from the empty bands above those that are summed, and from the atoms' cores where their datasets allow that.", "The free electrons' plasma energy is 5.75 eV (5.8 at 20° from a, 5.8 at 20° from b and 5.7 along c). With the transitions between bands, the lowest plasmon lies at 14.07 eV, where the mean ε₁ rises through zero and ε₂, with the free electrons' part, is 0.30.", "The mean ε₂ of the transitions between bands is already over 1 at 0.3 eV, the lowest energy that is looked at, so no onset is given. A clear window, in which it stays under 1 just above the plasmon, is looked for only where the plasmon lies under 5 eV.", "At 633 nm, depending on the polarisation, the reflectance runs from 66 to 69%, a contrast of 3 points.", "The absorption of a small sphere of it in water has no strong, clear peak between 0.5 and 5 eV, but rises to 59 μm² per μm³ by 5 eV. The sphere's plasmon needs ε₁ near −3.5 and a small ε₂.", "The order of its spins splits polarisations that the structure makes alike, so its contrast between polarisations and any hyperbolic range may owe something to that order, and aren't given as values.", "The remaining notes are on the crystal's structure and ground state.", "The ground state's moments on uranium are the spins alone, without the orbital moments that spin–orbit coupling brings. The real moments on uranium, and their order, may be quite different, and in many such metals they vanish.", "In its magnetic order, a distortion strains the crystal by up to 0.2%, which is averaged out in the structure that is given."]}, "run_times": {"this_property": ["r²SCAN single point with independent-particle optics (8 atoms, 432 k-points, 83 empty bands, k·p interpolation between the k-points, spin-polarised): 54 s on 16 vCPUs (Intel Xeon)."]}}